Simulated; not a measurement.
{"formula": "Ta6Mn5Ir", "space_group": "Immm", "property": "magnetic ground state among collinear orders", "method": {"name": "r²SCAN", "program": "dft", "known_error": "On metals of V to Ni other than oxides and halides in our tests, it told rightly whether a magnet has a net moment or is an antiferromagnet in 82 of 96, made strong magnets' net moments 14% too large on average, and gave moments to 13 of 22 that have no magnetic order. Its competing phases and elements may have used any of our builds. Put on one zero, their energies agreed within 0.13 meV per atom in nine of ten, but about one magnetic run in fifty ended in another state."}, "notes": ["The values leave out spin–orbit coupling."], "structure": {"cell": {"a": 4.345, "b": 6.152, "c": 12.996}, "sites": [["Ta", "4g", 0, 0.2393, 0], ["Ta", "8l", 0, 0.255, 0.3292], ["Mn", "2b", 0, 0.5, 0.5], ["Mn", "4i", 0, 0, 0.1667], ["Mn", "4j", 0.5, 0, 0.3352], ["Ir", "2c", 0.5, 0.5, 0]], "relaxed_in": "r²SCAN", "starting_structure": "a calculated one from the Alexandria database"}, "values": {"magnetic_order": "none", "kind_of_order_is_decided_in_this_method": true, "net_moment_μB_per_formula_unit": 0.0}, "ground_state": {"method": "r²SCAN", "program": "dft", "energy_above_hull_meV_per_atom": 66}, "notes_on_the_results": {"notes": ["No lower state came from starting with parallel or opposed spins."]}}